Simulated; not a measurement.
{"formula": "AgCuZnSnTe4", "space_group": "I-4", "property": "lattice thermal conductivity", "of": {"temperature_K": 300}, "method": {"name": "the phonons' Boltzmann equation with three-phonon, four-phonon and isotope scattering but none by electrons, and wave-like tunnelling between branches, on forces from r²SCAN+rVV10", "program": "The DFT code, phono3py 4.13 and FourPhonon 1.3, with our own scripts for the force constants", "known_error": "In our test of r²SCAN near 300 K on 44 crystals that are bonded in three dimensions, it lay typically 13% above single crystals' measured values and 50% above polycrystals', and one in ten was off by a factor of 2. None of those was a metal or a magnet, or held hydrogen."}, "notes": ["Ag and Cu are ordered here on sites with like surroundings, over which a real sample may mix them at random. The conductivity is the ordered model's. Scattering by disorder is left out, so the disordered alloy's may be several times lower, above all where it mixes unlike masses.", "The conductivity is a mean over directions, for the perfect lattice as it is at 0 K, whether or not that survives to this temperature.", "The force constants were fitted to the forces in 178 randomly displaced supercells, without the long-range forces of Born charges, which need a gap.", "The strongest bonds set the cubic forces' share, which says little of a loosely held atom.", "The carriers' medians are weighted by the heat that each mode carries, and that of the free path needn't be the product of the other two. These medians follow whichever modes still carry the heat, so more scattering can raise them.", "Branches are counted from the lowest at each wavevector.", "The phonons' mesh has 1,210 wavevectors, and a listed mode's share of the heat is that of all its equivalent wavevectors together. The modes nearest Γ also stand for the longer waves that the mesh misses, so their shares, and those of the lowest frequencies, depend on the mesh. The four-phonon rates are sampled at random, so the lifetime and share of a mode that is scattered mostly that way can be far off.", "Tunnelling between branches is in the conductivity, and is left out of the shares of the heat and of the medians.", "The grains' walls are taken to scatter every phonon. The values by axis within one grain have the bulk crystal's tunnelling.", "The heat capacity and the diffusivity too are the vibrations' alone.", "The supercells' electrons are smeared by 0.2 eV, which weakens any anomaly that comes from the Fermi surface.", "Wavevectors q are in the reciprocal axes of the conventional cell.", "The values leave out spin–orbit coupling.", "The remaining notes are on the crystal's structure and ground state.", "r²SCAN+rVV10 puts Cu's and Ag's filled d levels too high, so such a compound's gap is typically 0.6 to 1.1 eV too narrow, and can close."], "caution": "Some of these results are doubtful; see the notes after them.", "values": {"conductivity_W_per_m_K": 3.4, "conductivity_by_axis_W_per_m_K": {"a": 3.6, "b": 3.6, "c": 3.0}, "isotopically_pure_conductivity_W_per_m_K": 3.4, "conductivity_in_100_nm_grains_W_per_m_K": 1.8, "conductivity_by_axis_within_one_100_nm_grain_W_per_m_K": {"a": 1.9, "b": 1.9, "c": 1.4}, "frequency_below_which_heat_is_carried_in_100_nm_grains_cm-1": {"50%": 38, "90%": 81}, "percent_of_heat_by_the_lowest_three_branches_in_100_nm_grains": 53, "lattice_thermal_diffusivity_mm2_per_s": 2.5, "isochoric_heat_capacity_MJ_per_m3_K": 1.35, "heat_carriers": {"median_free_path_nm": 100, "median_speed_km_per_s": 1.7, "median_lifetime_ps": 60, "percent_of_heat_capacity_that_carries_half_the_heat": 0.57}, "frequency_below_which_heat_is_carried_cm-1": {"50%": 25, "90%": 66}, "percent_of_heat_by_frequency_cm-1": {"0 to 10": 11, "10 to 20": 29, "20 to 30": 22, "30 to 40": 12, "40 to 50": 8, "50 to 60": 7, "60 to 70": 3, "70 to 80": 3, "80 to 90": 3, "over 90": 3}, "percent_of_heat_by_branch": {"1": 26, "2": 25, "3": 22, "4": 3, "5": 4, "6": 3, "7 to 24": 16}, "modes_that_carry_the_most_heat": [{"branch": 3, "at": "q = (1/11, 0, 0)", "equivalent_wavevectors": 4, "frequency_cm-1": 16, "speed_km_per_s": 3.3, "lifetime_ps": 180, "percent_of_heat": 5.9}, {"branch": 3, "at": "q = (1/11, 0, 1/5)", "equivalent_wavevectors": 8, "frequency_cm-1": 26, "speed_km_per_s": 3.4, "lifetime_ps": 70, "percent_of_heat": 4.5}, {"branch": 2, "at": "q = (1/11, 0, 0)", "equivalent_wavevectors": 4, "frequency_cm-1": 10, "speed_km_per_s": 2.0, "lifetime_ps": 320, "percent_of_heat": 3.9}, {"branch": 2, "at": "q = (1/11, 0, 1/5)", "equivalent_wavevectors": 8, "frequency_cm-1": 14, "speed_km_per_s": 1.9, "lifetime_ps": 140, "percent_of_heat": 2.8}, {"branch": 1, "at": "q = (1/11, 0, 1/5)", "equivalent_wavevectors": 8, "frequency_cm-1": 10, "speed_km_per_s": 1.3, "lifetime_ps": 270, "percent_of_heat": 2.7}, {"branch": 1, "at": "q = (1/11, 0, 0)", "equivalent_wavevectors": 4, "frequency_cm-1": 10, "speed_km_per_s": 1.9, "lifetime_ps": 220, "percent_of_heat": 2.5}, {"branch": 3, "at": "q = (1/11, 1/11, 0)", "equivalent_wavevectors": 4, "frequency_cm-1": 25, "speed_km_per_s": 3.4, "lifetime_ps": 78, "percent_of_heat": 2.4}, {"branch": 3, "at": "q = (0, 0, 1/5)", "equivalent_wavevectors": 2, "frequency_cm-1": 18, "speed_km_per_s": 3.2, "lifetime_ps": 130, "percent_of_heat": 2.4}], "heat_capacity_weighted_anharmonic_linewidth_percent_of_frequency": 2.0, "cubic_forces_at_classical_thermal_displacements_percent_of_harmonic": 23, "four_phonon_percent_of_heat_carrying_phonons_scattering": 23, "tunnelling_percent_of_conductivity": 2}, "structure": {"cell": {"a": 6.198, "c": 12.423}, "sites": [["Ag", "2a", 0, 0, 0], ["Cu", "2b", 0, 0, 0.5], ["Zn", "2c", 0, 0.5, 0.25], ["Sn", "2d", 0, 0.5, 0.75], ["Te", "8g", 0.2263, 0.2468, 0.3807]], "relaxed_in": "r²SCAN+rVV10", "starting_structure": "a calculated one from the Open Quantum Materials Database"}, "ground_state": {"method": "r²SCAN+rVV10", "program": "dft", "energy_above_hull_meV_per_atom": 26, "magnetic_order": "none"}, "notes_on_the_results": {"notes": ["In r²SCAN+rVV10 the crystal has no gap, or one of under 0.1 eV. Heat that electrons carry, which is most of a good metal's, is left out, and so is their scattering of phonons. In our test, InAs, InSb and black phosphorus, whose calculated gaps are under 0.1 eV, came within 13% of their measured conductivities. Cu, TiC and θ-TaN came within 15% of the lattice's part in published calculations that have that scattering, but W was 4 times as high. Al was about 2 to 3.5 times as high as published even without it. TiN, HfN, TaC and NbC, which were checked for their high values, were 4 to 9 times as high as published lattice parts.", "The conductivity would be 31% higher without four-phonon scattering, and 1% lower in the relaxation-time approximation.", "Our own correction for the longest sound waves, which phono3py's mesh samples poorly, gives 14% of the conductivity.", "Tunnelling isn't calculated again for the mean values without four-phonon scattering, with one isotope of each element and in grains, but is held at 0.08 W/(m K).", "By the fitted force constants, the lowest optical mode at Γ is 38 cm⁻¹, moving the atoms mostly perpendicular to c, with 46% of its kinetic energy on Te, 27% on Ag and 13% on Sn; and the lowest mode of the waves that double the cell, at q = (1/2, 1/2, 0), is 28 cm⁻¹, moving the atoms mostly perpendicular to c, with 51% of its kinetic energy on Te, 37% on Ag and 12% on Cu. Under 40 cm⁻¹ the fit can be off by tens of cm⁻¹, and can hide a weak instability.", "A separate calculation of its harmonic spectrum, by frozen waves, found no imaginary mode at its own wavevectors."]}, "run_times": {"this_property": ["Drawing of randomly displaced supercells: 1 s on 4 vCPUs (Intel Xeon).", "r²SCAN+rVV10 single point, 182 runs: from 18 s (32 atoms, 16 k-points) to 4.4 min (40 atoms, 60 k-points) on 16 vCPUs, summing to 1.7 h.", "phono3py and FourPhonon, phonon Boltzmann transport with three-phonon scattering and randomly sampled four-phonon processes, after a fit of force constants to given forces (8 atoms, 1,210 three-phonon q-points): 3.9 min on 16 vCPUs (AMD EPYC).", "Together these used 29 vCPU-hours."]}}